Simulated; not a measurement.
{"material": "La₃Se₄ on Si(111)", "family": "metallic compounds on silicon and germanium", "design": {"semiconductor": "Si", "face": "(111)", "contact": "La3Se4"}, "name": "La₃Se₄ on Si(111)", "semiconductor": "Si", "semiconductor_face": "(111)", "contact": "La3Se4", "contact_structure": "relaxed from COD 1537932", "contact_space_group": "I-43d", "spin": "none, so any magnetic order is left out", "terminating_element": null, "segregated_element": null, "method": "Periodic cells of alternating semiconductor and contact, each with two interfaces and its own orientation of the contact, which takes the strain. The learned potential PET-MAD chose each cell's endings and arrangement. Our DFT code then relaxed all but the semiconductor's middle in r²SCAN (PAW, 480 eV). A barrier joins r²SCAN's Fermi level to the bulk's HSE06 band edges through the electrostatic potential in that middle, with spin–orbit coupling in the valence edge. It and the interface energy are means of the cell's two interfaces. The interface energy is against the bulk semiconductor and the strained contact, whose strain energy is the learned potential's, at the chemical potentials given, which are in the middle of any range that is left free, and against the pure element for any added atoms. That with no reservoir has each cell at the potentials that favour it least, of those that the two crystals allow. A relaxation has settled once its forces are under 0.12 eV/Å and the next step promises under 0.03 eV, or once they are under 0.35 eV/Å and two steps have gained under 0.03 eV.", "check_against_measurements": {"summary": "This method failed its comparison with measurements on such contacts. Against published barriers of 12 compound contacts on Si and Ge, half of them sputtered nitrides and most with one reading, it was 0.30 eV off (root mean square). The difference between two contacts was 0.36 eV off, which is worse than the 0.26 eV of predicting none, and had the right sign in only 7 of 18 pairs that differ by 0.2 eV or more. Three of the nitrides, including the worst miss, had an amorphous layer at the interface, which the calculation lacks, but it fails without them too. SiGe and interface energies are unchecked. So these values are this method's, and aren't known to be a real contact's.", "properties": {}}, "notes": ["with one cell, the barrier is that of the arrangement found, and another search could give a different one", "every interface is clean and at 0 K; the search lets the outer 3 to 4 Å of each crystal mix, which for a reactive metal can take up most or all of the contact, as that may be only 11 Å thick", "the search is short and can miss the lowest arrangement, and the barriers have no image lowering or band bending", "the k-mesh is shifted to leave out the zone's centre, so states at a band's very edge aren't sampled; a negative barrier means that the Fermi level lies in the band, and its size is rough", "VASP supplied the band edges' small steps from the k-mesh to the true extrema, and the spin–orbit shift"], "electron_barrier_eV": 0.26, "hole_barrier_eV": 0.86, "hse06_band_gap_eV": 1.12, "interface_energy_J_per_m2": 0.8, "interface_energy_with_no_reservoir_J_per_m2": 1.27, "values_are": "means over the cells", "cells_without_a_result": 0, "barrier_standard_error_eV": 0.14, "barrier_standard_error_is": "from the 0.14 eV by which such a contact's cells usually scatter", "chemical_potentials_against_the_elements_eV": {"Si": 0.0, "La": -2.69, "Se": -2.02}, "cells": [{"contact_face": "(211)", "contact_strains_percent": [3.5, -2.4], "area_angstrom2": 102.5, "formula": "La21Se25Si128", "electron_barrier_eV": 0.26, "hole_barrier_eV": 0.86, "interface_energy_J_per_m2": 0.8, "k_mesh": [4, 2, 1], "largest_force_eV_per_angstrom": 0.065, "relaxation_settled": true, "thickest_mixed_layer_angstrom": 0.0, "contact_atoms": 46, "contact_atoms_over_3.6_angstrom_from_the_semiconductors": 34, "structure_from_the_learned_potential": {"lattice_angstrom": [[7.693, 0.0, 0.0], [0.0, 13.324, 0.0], [-1.688, -1.263, 38.301]], "species": ["La", "La", "Se", "Se", "Se", "Se", "Se", "Se", "La", "La", "La", "La", "Se", "La", "Si", "Si", "Si", "Si", "Si", "Si", "Si", "Si", "Si", "Si", "Si", "Si", "Si", "Si", "Si", "Si", "Si", "Si", "Si", "Si", "Si", "Si", "Si", "Si", "Si", "Si", "Si", "Si", "Si", "Si", "Si", "Si", "Si", "Si", "Si", "Si", "Si", "Si", "Si", "Si", "Si", "Si", "Si", "Si", "Si", "Si", "Si", "Si", "Si", "Si", "Si", "Si", "Si", "Si", "Si", "Si", "Si", "Si", "Si", "Si", "Si", "Si", "Si", "Si", "Si", "Si", "Si", "Si", "Si", "Si", "Si", "Si", "Si", "Si", "Si", "Si", "Si", "Si", "Si", "Si", "Si", "Si", "Si", "Si", "Si", "Si", "Si", "Si", "Si", "Si", "Si", "Si", "Si", "Si", "Si", "Si", "Si", "Si", "Si", "Si", "Si", "Si", "Si", "Si", "Si", "Si", "Si", "Si", "Si", "Si", "Si", "Si", "Si", "Si", "Si", "Si", "Si", "Si", "Si", "Si", "Si", "Si", "Si", "Si", "Si", "Si", "Si", "Si", "Se", "Se", "La", "La", "La", "La", "Se", "Se", "Se", "Se", "Se", "Se", "La", "La", "Se", "Se", "La", "La", "La", "La", "Se", "Se", "Se", "Se", "Se", "Se", "La", "La", "Se", "Se", "La", "La"], "cartesian_positions_angstrom": [[2.743, 4.035, -16.816], [6.587, 0.758, -16.949], [5.089, 5.689, -15.764], [1.097, 12.522, -15.605], [7.681, 3.147, -15.527], [3.966, 1.379, -15.438], [1.969, 9.084, -14.926], [5.952, 9.119, -14.919], [0.034, 6.819, -14.088], [3.845, 11.182, -14.122], [5.36, 3.458, -13.665], [1.69, 1.574, -13.489], [2.358, 4.851, -13.581], [0.035, 10.934, -13.209], [5.682, 12.197, -11.526], [5.832, 5.612, -11.545], [3.87, 8.995, -11.635], [2.027, 12.272, -11.47], [0.044, 8.746, -11.381], [7.49, 2.323, -11.392], [3.809, 2.214, -11.336], [2.079, 5.458, -11.318], [7.656, 13.345, -10.738], [3.941, 6.784, -10.712], [5.778, 9.957, -10.638], [1.969, 9.994, -10.647], [0.075, 6.557, -10.595], [3.886, 0.012, -10.527], [5.664, 3.454, -10.485], [1.849, 3.262, -10.52], [7.698, 13.314, -8.324], [3.87, 6.698, -8.322], [5.801, 9.99, -8.272], [1.924, 10.017, -8.274], [0.046, 6.638, -8.233], [3.86, 13.306, -8.19], [5.734, 3.36, -8.167], [1.903, 3.305, -8.191], [5.798, 7.77, -7.481], [1.954, 7.793, -7.478], [0.007, 11.113, -7.474], [5.789, 1.107, -7.469], [3.867, 11.077, -7.461], [1.916, 1.081, -7.458], [3.81, 4.484, -7.458], [7.689, 4.434, -7.434], [5.77, 7.773, -5.104], [1.923, 7.773, -5.104], [0.0, 11.104, -5.104], [5.77, 1.11, -5.104], [3.846, 11.104, -5.104], [1.923, 1.11, -5.104], [0.0, 4.442, -5.104], [3.846, 4.442, -5.104], [0.0, 8.883, -4.318], [3.846, 8.883, -4.318], [1.923, 12.214, -4.318], [0.0, 2.221, -4.318], [5.77, 12.214, -4.318], [3.846, 2.221, -4.318], [1.923, 5.552, -4.318], [5.77, 5.552, -4.318], [0.0, 8.883, -1.963], [3.846, 8.883, -1.963], [1.923, 12.214, -1.963], [0.0, 2.221, -1.963], [5.77, 12.214, -1.963], [3.846, 2.221, -1.963], [1.923, 5.552, -1.963], [5.77, 5.552, -1.963], [1.923, 9.993, -1.178], [5.77, 9.993, -1.178], [3.846, 13.324, -1.178], [1.923, 3.331, -1.178], [0.0, 0.0, -1.178], [5.77, 3.331, -1.178], [3.846, 6.662, -1.178], [0.0, 6.662, -1.178], [1.923, 9.993, 1.178], [5.77, 9.993, 1.178], [3.846, 13.324, 1.178], [1.923, 3.331, 1.178], [7.693, 13.324, 1.178], [5.77, 3.331, 1.178], [3.846, 6.662, 1.178], [7.693, 6.662, 1.178], [3.846, 11.104, 1.963], [0.0, 11.104, 1.963], [5.77, 1.11, 1.963], [3.846, 4.442, 1.963], [1.923, 1.11, 1.963], [0.0, 4.442, 1.963], [5.77, 7.773, 1.963], [1.923, 7.773, 1.963], [3.846, 11.104, 4.318], [7.693, 11.104, 4.318], [5.77, 1.11, 4.318], [3.846, 4.442, 4.318], [1.923, 1.11, 4.318], [7.693, 4.442, 4.318], [5.77, 7.773, 4.318], [1.923, 7.773, 4.318], [5.77, 12.214, 5.104], [1.923, 12.214, 5.104], [0.0, 2.221, 5.104], [5.77, 5.552, 5.104], [3.846, 2.221, 5.104], [1.923, 5.552, 5.104], [0.0, 8.883, 5.104], [3.846, 8.883, 5.104], [3.864, 8.891, 7.436], [5.756, 5.527, 7.448], [7.678, 8.89, 7.456], [1.921, 5.54, 7.457], [1.902, 12.215, 7.464], [5.753, 12.235, 7.47], [3.831, 2.217, 7.477], [0.021, 2.206, 7.502], [1.933, 9.978, 8.185], [3.844, 6.672, 8.189], [7.675, 6.654, 8.188], [5.769, 3.309, 8.252], [5.763, 10.021, 8.254], [3.814, 13.322, 8.268], [7.678, 13.301, 8.323], [1.936, 3.346, 8.334], [1.975, 9.919, 10.51], [3.856, 6.722, 10.521], [7.633, 6.624, 10.518], [5.799, 3.26, 10.616], [5.722, 10.039, 10.625], [3.759, 0.033, 10.636], [7.671, 0.032, 10.723], [1.902, 3.384, 10.738], [0.064, 11.032, 11.309], [3.926, 4.521, 11.332], [1.875, 7.701, 11.372], [5.765, 7.82, 11.395], [3.778, 11.128, 11.473], [7.644, 4.458, 11.529], [5.687, 1.05, 11.548], [1.875, 1.17, 11.558], [0.564, 10.331, 13.542], [4.452, 5.226, 13.557], [3.743, 8.777, 13.553], [7.591, 6.795, 13.688], [2.409, 12.766, 14.003], [6.228, 2.792, 14.018], [4.596, 11.078, 15.387], [0.773, 4.474, 15.408], [7.298, 0.325, 15.383], [3.446, 1.894, 15.387], [1.854, 7.882, 15.877], [5.668, 7.713, 15.911], [7.356, 10.284, 16.36], [3.517, 5.301, 16.375], [5.819, 3.561, 17.316], [1.968, 11.998, 17.35], [1.108, 2.021, 17.305], [4.957, 0.232, 17.3], [7.409, 6.118, 17.88], [3.558, 9.435, 17.847], [2.057, 4.459, 18.958], [5.914, 11.104, 18.945], [4.57, 6.868, 19.194], [0.757, 8.68, 19.192], [3.092, 1.134, 19.589], [6.992, 1.117, 19.588], [4.913, 3.559, 20.149], [1.042, 11.978, 20.173], [3.27, 10.214, 21.163], [7.146, 5.331, 21.153], [6.08, 8.706, 21.11], [2.238, 6.877, 21.241]]}, "structure_relaxed_in_r2scan": {"lattice_angstrom": [[7.693, 0.0, 0.0], [0.0, 13.324, 0.0], [-1.692, -1.248, 38.261]], "species": ["La", "La", "Se", "Se", "Se", "Se", "Se", "Se", "La", "La", "La", "La", "Se", "La", "Si", "Si", "Si", "Si", "Si", "Si", "Si", "Si", "Si", "Si", "Si", "Si", "Si", "Si", "Si", "Si", "Si", "Si", "Si", "Si", "Si", "Si", "Si", "Si", "Si", "Si", "Si", "Si", "Si", "Si", "Si", "Si", "Si", "Si", "Si", "Si", "Si", "Si", "Si", "Si", "Si", "Si", "Si", "Si", "Si", "Si", "Si", "Si", "Si", "Si", "Si", "Si", "Si", "Si", "Si", "Si", "Si", "Si", "Si", "Si", "Si", "Si", "Si", "Si", "Si", "Si", "Si", "Si", "Si", "Si", "Si", "Si", "Si", "Si", "Si", "Si", "Si", "Si", "Si", "Si", "Si", "Si", "Si", "Si", "Si", "Si", "Si", "Si", "Si", "Si", "Si", "Si", "Si", "Si", "Si", "Si", "Si", "Si", "Si", "Si", "Si", "Si", "Si", "Si", "Si", "Si", "Si", "Si", "Si", "Si", "Si", "Si", "Si", "Si", "Si", "Si", "Si", "Si", "Si", "Si", "Si", "Si", "Si", "Si", "Si", "Si", "Si", "Si", "Se", "Se", "La", "La", "La", "La", "Se", "Se", "Se", "Se", "Se", "Se", "La", "La", "Se", "Se", "La", "La", "La", "La", "Se", "Se", "Se", "Se", "Se", "Se", "La", "La", "Se", "Se", "La", "La"], "cartesian_positions_angstrom": [[2.751, 3.998, -16.749], [6.597, 0.733, -16.923], [5.104, 5.675, -15.725], [1.111, 12.481, -15.594], [7.705, 3.155, -15.52], [3.993, 1.292, -15.415], [1.987, 9.082, -14.904], [5.944, 9.08, -14.923], [0.008, 6.788, -14.067], [3.86, 11.279, -14.189], [5.359, 3.422, -13.672], [1.686, 1.546, -13.489], [2.381, 4.828, -13.58], [0.041, 10.915, -13.22], [5.68, 12.197, -11.528], [5.813, 5.616, -11.553], [3.868, 9.026, -11.672], [2.0, 12.27, -11.465], [0.027, 8.747, -11.376], [7.488, 2.32, -11.407], [3.796, 2.204, -11.34], [2.081, 5.47, -11.303], [7.637, 13.352, -10.717], [3.933, 6.82, -10.731], [5.763, 9.956, -10.613], [1.969, 9.982, -10.633], [0.055, 6.558, -10.598], [3.875, 0.005, -10.538], [5.655, 3.452, -10.505], [1.836, 3.27, -10.519], [7.69, 13.311, -8.317], [3.866, 6.699, -8.335], [5.803, 9.988, -8.263], [1.913, 10.017, -8.272], [0.049, 6.636, -8.232], [3.854, 13.296, -8.198], [5.723, 3.356, -8.179], [1.904, 3.299, -8.188], [5.793, 7.766, -7.482], [1.955, 7.792, -7.479], [0.002, 11.114, -7.462], [5.779, 1.106, -7.472], [3.862, 11.071, -7.459], [1.913, 1.075, -7.458], [3.809, 4.49, -7.464], [7.683, 4.43, -7.441], [5.77, 7.773, -5.104], [1.923, 7.773, -5.104], [0.0, 11.104, -5.104], [5.77, 1.11, -5.104], [3.846, 11.104, -5.104], [1.923, 1.11, -5.104], [0.0, 4.442, -5.104], [3.846, 4.442, -5.104], [0.0, 8.883, -4.318], [3.846, 8.883, -4.318], [1.923, 12.214, -4.318], [0.0, 2.221, -4.318], [5.77, 12.214, -4.318], [3.846, 2.221, -4.318], [1.923, 5.552, -4.318], [5.77, 5.552, -4.318], [0.0, 8.883, -1.963], [3.846, 8.883, -1.963], [1.923, 12.214, -1.963], [0.0, 2.221, -1.963], [5.77, 12.214, -1.963], [3.846, 2.221, -1.963], [1.923, 5.552, -1.963], [5.77, 5.552, -1.963], [1.923, 9.993, -1.178], [5.77, 9.993, -1.178], [3.846, 13.324, -1.178], [1.923, 3.331, -1.178], [0.0, 0.0, -1.178], [5.77, 3.331, -1.178], [3.846, 6.662, -1.178], [0.0, 6.662, -1.178], [1.923, 9.993, 1.178], [5.77, 9.993, 1.178], [3.846, 13.324, 1.178], [1.923, 3.331, 1.178], [7.693, 13.324, 1.178], [5.77, 3.331, 1.178], [3.846, 6.662, 1.178], [7.693, 6.662, 1.178], [3.846, 11.104, 1.963], [0.0, 11.104, 1.963], [5.77, 1.11, 1.963], [3.846, 4.442, 1.963], [1.923, 1.11, 1.963], [0.0, 4.442, 1.963], [5.77, 7.773, 1.963], [1.923, 7.773, 1.963], [3.846, 11.104, 4.318], [7.693, 11.104, 4.318], [5.77, 1.11, 4.318], [3.846, 4.442, 4.318], [1.923, 1.11, 4.318], [7.693, 4.442, 4.318], [5.77, 7.773, 4.318], [1.923, 7.773, 4.318], [5.77, 12.214, 5.104], [1.923, 12.214, 5.104], [0.0, 2.221, 5.104], [5.77, 5.552, 5.104], [3.846, 2.221, 5.104], [1.923, 5.552, 5.104], [0.0, 8.883, 5.104], [3.846, 8.883, 5.104], [3.869, 8.895, 7.436], [5.763, 5.526, 7.45], [7.681, 8.895, 7.457], [1.925, 5.538, 7.46], [1.914, 12.221, 7.465], [5.762, 12.242, 7.47], [3.834, 2.216, 7.48], [0.027, 2.207, 7.505], [1.938, 9.983, 8.184], [3.851, 6.676, 8.184], [7.681, 6.66, 8.185], [5.77, 3.31, 8.255], [5.767, 10.029, 8.254], [3.826, 13.323, 8.283], [7.69, 13.299, 8.324], [1.944, 3.348, 8.341], [1.975, 9.938, 10.511], [3.859, 6.711, 10.516], [7.646, 6.614, 10.516], [5.808, 3.252, 10.616], [5.713, 10.041, 10.622], [3.779, 0.053, 10.648], [7.689, 0.047, 10.719], [1.9, 3.372, 10.748], [0.053, 11.042, 11.299], [3.922, 4.507, 11.325], [1.885, 7.708, 11.371], [5.777, 7.816, 11.389], [3.778, 11.148, 11.491], [7.646, 4.452, 11.54], [5.714, 1.051, 11.574], [1.889, 1.176, 11.583], [0.517, 10.292, 13.534], [4.441, 5.258, 13.556], [3.781, 8.796, 13.492], [7.619, 6.809, 13.666], [2.361, 12.736, 13.976], [6.193, 2.829, 14.004], [4.606, 11.081, 15.385], [0.785, 4.487, 15.404], [7.26, 0.344, 15.348], [3.414, 1.877, 15.348], [1.87, 7.9, 15.858], [5.689, 7.709, 15.894], [7.356, 10.287, 16.362], [3.519, 5.326, 16.384], [5.806, 3.552, 17.3], [1.958, 12.023, 17.343], [1.08, 2.027, 17.272], [4.919, 0.215, 17.281], [7.396, 6.098, 17.882], [3.53, 9.466, 17.865], [2.072, 4.464, 18.938], [5.933, 11.092, 18.922], [4.576, 6.884, 19.166], [0.762, 8.648, 19.168], [3.065, 1.162, 19.58], [6.962, 1.101, 19.528], [4.955, 3.532, 20.177], [1.078, 12.046, 20.233], [3.309, 10.194, 21.065], [7.149, 5.346, 21.109], [6.084, 8.708, 21.091], [2.225, 6.865, 21.25]]}}], "notes_on_the_results": {"notes": ["the search could add or remove atoms at the chemical potentials given, as if from a reservoir, and the interface energy includes what that gained; had the two crystals been their only source, with pure elements left over, the same cells would give 1.27 J/m², or less if those elements reacted in turn"]}, "run_times": ["structure search with the learned potential PET-MAD (174 atoms): 933 s on 16 vCPUs (AMD EPYC).", "r²SCAN relaxation in our DFT code (174 atoms): 160 s on 16 vCPUs (AMD EPYC).", "r²SCAN single point in our DFT code (174 atoms): 462 s on 16 vCPUs (AMD EPYC)."]}